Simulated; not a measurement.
{"formula": "W2Co21B6", "space_group": "Fm-3m", "property": "phonon spectrum", "method": {"name": "harmonic phonons by finite displacements in r²SCAN", "program": "The DFT code for the forces and phonopy 4.13 for the interpolation, with our own scripts for the force constants and sums", "known_error": "In our tests on crystals that r²SCAN makes magnetic metals, the highest optical frequency at Γ, without any longitudinal shift, was typically 4% from the measured one and at worst 19% (12 crystals), but it gave a stable ferromagnet (hcp Co) a large imaginary mode in two programs."}, "notes": ["The force constants are from frozen waves at 3 distinct wavevectors, on a superlattice that is at least 14 Å across.", "The electrons are smeared by 0.15 eV, which weakens any anomaly that comes from the Fermi surface.", "The sums over the modes are given whether or not the crystal survives to each temperature, and leave out anharmonicity, thermal expansion, the electrons' part and the spins' part.", "The k-points can move a metal's low modes far: in our tests a denser mesh raised one by half in one metal, and made a large imaginary one real in another.", "An instability that the Fermi surface causes between the calculated wavevectors could be missed, as could a weak one to a uniform strain.", "The Debye temperature is that of a Debye spectrum with the same mean frequency, and can lie far from the usual one, which rests on the sound waves.", "The dispersion's lines are in the reciprocal axes of the conventional cell, and run from Γ up to the wave that doubles the primitive cell. A point with * is interpolated, which is least sure for the lowest branches, and can make a real mode imaginary.", "The values leave out spin–orbit coupling.", "The remaining notes are on the crystal's structure and ground state.", "r²SCAN puts the magnetic metals Cr, Fe and Co too low in energy beside many of their compounds, so one that has been made can seem unstable, most of all where that element is among its competing phases.", "r²SCAN can give a metal moments that are too large, or that the real one lacks, and can choose the wrong order."], "structure": {"cell": {"a": 10.405}, "sites": [["W", "8c", 0.25, 0.25, 0.25], ["Co", "4a", 0, 0, 0], ["Co", "32f", 0.3822, 0.3822, 0.3822], ["Co", "48h", 0, 0.1713, 0.1713], ["B", "24e", 0.275, 0, 0]], "relaxed_in": "r²SCAN", "starting_structure": "a measured one from the Crystallography Open Database"}, "values": {"has_imaginary_modes": false, "highest_frequency_cm-1": 594, "optical_frequencies_at_gamma_cm-1": [112, 112, 112, 118, 118, 118, 156, 156, 156, 162, 162, 162, 168, 168, 176, 176, 176, 185, 185, 198, 198, 198, 206, 206, 206, 216, 216, 216, 222, 224, 224, 224, 227, 227, 227, 231, 231, 231, 241, 252, 252, 252, 257, 257, 260, 267, 267, 272, 272, 272, 276, 277, 277, 277, 296, 296, 296, 311, 313, 313, 313, 315, 315, 315, 326, 326, 494, 494, 494, 497, 497, 503, 575, 575, 575, 576, 576, 576, 587, 587, 587, 593, 593, 593], "frequencies_at_zone_boundary_cm-1": {"L": [86, 86, 88, 88, 107, 117, 117, 118, 150, 150, 158, 163, 163, 163, 164, 164, 165, 173, 173, 179, 180, 184, 184, 187, 187, 212, 213, 214, 214, 214, 214, 221, 221, 221, 224, 225, 232, 232, 233, 234, 241, 242, 245, 245, 249, 249, 252, 252, 254, 261, 261, 272, 272, 280, 280, 280, 284, 297, 306, 306, 306, 306, 307, 310, 316, 316, 316, 317, 317, 493, 494, 494, 499, 499, 500, 578, 578, 581, 581, 582, 583, 583, 586, 587, 587, 594, 594], "X": [93, 93, 96, 111, 111, 120, 120, 129, 142, 144, 144, 157, 160, 160, 164, 164, 165, 172, 175, 182, 186, 186, 188, 198, 198, 198, 205, 208, 212, 216, 216, 224, 228, 228, 233, 233, 234, 234, 236, 238, 238, 239, 239, 240, 240, 244, 246, 257, 257, 259, 259, 265, 270, 271, 271, 275, 284, 303, 303, 304, 304, 304, 304, 308, 310, 310, 315, 322, 335, 489, 496, 496, 498, 500, 502, 578, 578, 579, 581, 581, 581, 587, 588, 591, 591, 593, 593]}, "dispersion_cm-1": {"(ζ, 0, 0)": {"ζ = 0": [0, 0, 0, 112, 112, 112, 119, 119, 119, 156, 156, 156, 162, 162, 162, 168, 168, 176, 176, 176, 185, 185, 198, 198, 198, 206, 206, 206, 217, 217, 217, 222, 224, 224, 224, 227, 227, 227, 231, 231, 231, 241, 252, 252, 252, 257, 257, 260, 267, 267, 272, 272, 272, 276, 277, 277, 277, 296, 296, 296, 311, 313, 313, 313, 315, 315, 315, 326, 326, 494, 494, 494, 497, 497, 503, 575, 575, 575, 576, 576, 576, 587, 587, 587, 593, 593, 593], "ζ = 1/2*": [57, 57, 96, 104, 114, 114, 119, 119, 132, 150, 156, 156, 160, 160, 162, 166, 166, 169, 171, 172, 186, 190, 190, 192, 198, 202, 202, 207, 215, 215, 220, 224, 227, 227, 229, 230, 231, 233, 233, 235, 240, 240, 241, 247, 247, 249, 253, 256, 262, 267, 270, 272, 272, 272, 272, 274, 284, 298, 298, 301, 307, 308, 308, 311, 314, 314, 315, 321, 331, 491, 495, 495, 498, 499, 502, 577, 577, 577, 579, 579, 581, 584, 588, 588, 591, 594, 594], "ζ = 1": [93, 93, 96, 111, 111, 120, 120, 129, 142, 144, 144, 157, 160, 160, 164, 164, 165, 172, 175, 182, 186, 186, 188, 198, 198, 198, 205, 208, 212, 216, 216, 224, 228, 228, 233, 233, 234, 234, 236, 238, 238, 239, 239, 240, 240, 244, 246, 257, 257, 259, 259, 265, 270, 271, 271, 275, 284, 303, 303, 304, 304, 304, 304, 308, 310, 310, 315, 322, 335, 489, 496, 496, 498, 500, 502, 578, 578, 579, 581, 581, 581, 587, 588, 591, 591, 593, 593]}, "(ζ, ζ, 0)": {"ζ = 0": [0, 0, 0, 112, 112, 112, 119, 119, 119, 156, 156, 156, 162, 162, 162, 168, 168, 176, 176, 176, 185, 185, 198, 198, 198, 206, 206, 206, 217, 217, 217, 222, 224, 224, 224, 227, 227, 227, 231, 231, 231, 241, 252, 252, 252, 257, 257, 260, 267, 267, 272, 272, 272, 276, 277, 277, 277, 296, 296, 296, 311, 313, 313, 313, 315, 315, 315, 326, 326, 494, 494, 494, 497, 497, 503, 575, 575, 575, 576, 576, 576, 587, 587, 587, 593, 593, 593], "ζ = 1/2*": [72, 76, 102, 104, 112, 117, 117, 119, 140, 152, 153, 155, 160, 162, 163, 163, 165, 173, 173, 174, 184, 185, 189, 192, 196, 204, 204, 212, 217, 217, 218, 220, 225, 228, 228, 229, 231, 232, 233, 237, 240, 241, 242, 244, 244, 246, 255, 256, 257, 258, 266, 269, 270, 274, 279, 279, 283, 298, 300, 303, 304, 308, 309, 312, 313, 314, 315, 319, 326, 491, 494, 497, 498, 499, 500, 577, 578, 578, 580, 581, 582, 584, 586, 589, 590, 594, 594], "ζ = 1": [93, 93, 96, 111, 111, 120, 120, 129, 142, 144, 144, 157, 160, 160, 164, 164, 165, 172, 175, 182, 186, 186, 188, 198, 198, 198, 205, 208, 212, 216, 216, 224, 228, 228, 233, 233, 234, 234, 236, 238, 238, 239, 239, 240, 240, 244, 246, 257, 257, 259, 259, 265, 270, 271, 271, 275, 284, 303, 303, 304, 304, 304, 304, 308, 310, 310, 315, 322, 335, 489, 496, 496, 498, 500, 502, 578, 578, 579, 581, 581, 581, 587, 588, 591, 591, 593, 593]}, "(ζ, ζ, ζ)": {"ζ = 0": [0, 0, 0, 112, 112, 112, 119, 119, 119, 156, 156, 156, 162, 162, 162, 168, 168, 176, 176, 176, 185, 185, 198, 198, 198, 206, 206, 206, 217, 217, 217, 222, 224, 224, 224, 227, 227, 227, 231, 231, 231, 241, 252, 252, 252, 257, 257, 260, 267, 267, 272, 272, 272, 276, 277, 277, 277, 296, 296, 296, 311, 313, 313, 313, 315, 315, 315, 326, 326, 494, 494, 494, 497, 497, 503, 575, 575, 575, 576, 576, 576, 587, 587, 587, 593, 593, 593], "ζ = 1/4*": [46, 46, 87, 110, 110, 111, 118, 118, 129, 153, 153, 160, 160, 161, 162, 169, 169, 171, 172, 172, 186, 186, 193, 194, 194, 203, 203, 207, 219, 219, 219, 222, 222, 224, 224, 231, 231, 234, 234, 238, 238, 240, 241, 246, 246, 252, 256, 256, 264, 264, 264, 272, 272, 276, 278, 278, 282, 296, 299, 299, 307, 311, 311, 312, 314, 314, 317, 323, 323, 493, 494, 494, 498, 498, 502, 577, 577, 578, 578, 578, 578, 585, 587, 587, 591, 594, 594], "ζ = 1/2": [86, 86, 88, 88, 107, 117, 117, 118, 150, 150, 158, 163, 163, 163, 164, 164, 165, 173, 173, 179, 180, 184, 184, 187, 187, 212, 213, 214, 214, 214, 214, 221, 221, 221, 224, 225, 232, 232, 233, 234, 241, 242, 245, 245, 249, 249, 252, 252, 254, 261, 261, 272, 272, 280, 280, 280, 284, 297, 306, 306, 306, 306, 307, 310, 316, 316, 316, 317, 317, 493, 494, 494, 499, 499, 500, 578, 578, 581, 581, 582, 583, 583, 586, 587, 587, 594, 594]}}, "density_of_states": {"bin_width_cm-1": 40, "percent_of_modes": [0, 1, 7, 7, 14, 19, 17, 13, 2, 0, 0, 0, 7, 0, 14]}, "mean_frequency_cm-1": 289, "mean_frequency_by_element_cm-1": {"W": 133, "Co": 234, "B": 533}, "debye_temperature_of_the_mean_frequency_K": 554, "widest_gap_cm-1": 154, "branch_groups": [{"branches": 57, "range_cm-1": [0, 284], "kinetic_energy_percent": {"Co": 88, "W": 10}}, {"branches": 12, "range_cm-1": [296, 335], "kinetic_energy_percent": {"Co": 96}}, {"branches": 6, "range_cm-1": [489, 503], "kinetic_energy_percent": {"B": 91}}, {"branches": 12, "range_cm-1": [575, 594], "kinetic_energy_percent": {"B": 94}}], "zero_point_energy_meV_per_atom": 53.8, "vibrational_free_energy_meV_per_atom": {"50 K": 54, "100 K": 52, "200 K": 42, "298 K": 24, "600 K": -73, "1000 K": -257}, "vibrational_entropy_J_per_K_mol_atoms": {"50 K": 0.9, "100 K": 4.9, "200 K": 14.4, "298 K": 22.1, "600 K": 37.9, "1000 K": 50.2}, "isochoric_heat_capacity_J_per_K_mol_atoms": {"50 K": 2.6, "100 K": 9.6, "200 K": 17.6, "298 K": 20.8, "600 K": 23.8, "1000 K": 24.5}, "isochoric_specific_heat_at_298_K_J_per_g_K": 0.362, "mean_on_site_force_constant_N_per_m": {"W": 223, "Co": 209, "B": 187}, "rms_displacement_along_one_axis_at_298_K_Å": {"W": 0.057, "Co": 0.06, "B": 0.068}, "rms_displacement_along_one_axis_at_0_K_Å": {"W": 0.028, "Co": 0.037, "B": 0.056}}, "ground_state": {"method": "r²SCAN", "program": "dft", "energy_above_hull_meV_per_atom": 23, "magnetic_order": "ferromagnetic"}, "notes_on_the_results": {"notes": ["The zone's boundary is listed only where a wave doubles the cell. The softest mode there has 54% of its kinetic energy on Co and 43% on W, and moves the atoms mostly across the wavevector. W moves furthest.", "The forces are those of its calculated ferromagnetic order at 0 K."]}, "run_times": {"this_property": ["r²SCAN single point (29 atoms, 128 k-points, spin-polarised): 77 s on 4 vCPUs (Intel Xeon).", "r²SCAN single point, 25 runs (spin-polarised): from 92 s (29 atoms, 128 k-points) to 18 min (58 atoms, 64 k-points) on 16 vCPUs, summing to 2.7 h.", "phonopy, phonon spectrum and thermal properties from given force constants (29 atoms): 3 s on 4 vCPUs (AMD EPYC).", "phonopy, phonon density of states from given force constants (29 atoms): 3 s on 4 vCPUs (AMD EPYC).", "phonopy, phonon dispersion from given force constants (29 atoms): 2 s on 4 vCPUs (AMD EPYC).", "Together these used 43 vCPU-hours."]}}